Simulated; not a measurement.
{"formula": "Li3Cr2PaSe6", "space_group": "C2/m", "property": "magnetic ground state among collinear orders", "method": {"name": "r²SCAN", "program": "dft", "known_error": "On compounds of Ce, Yb and the actinides in our tests, it told rightly whether a magnet has a net moment or is an antiferromagnet in 29 of 41, and gave moments to 30 of 43 that have no magnetic order. Its competing phases and elements may have used any of our builds. Put on one zero, their energies agreed within 0.13 meV per atom in nine of ten, but about one magnetic run in fifty ended in another state."}, "notes": ["The moments are spins alone, and a site's is that within a sphere whose radius is about 0.4 of its atom's shortest bond.", "A label such as Se1 counts that element's sites, in the structure's order.", "The values with spin–orbit coupling rest on a further run, with no atom moved and the spins started along c. All the others leave it out.", "The polarisation is averaged over about 0.1 eV.", "Few compounds of Pa have been made, so a missing competing phase is likelier than usual.", "A partly filled 5f shell has several states in r²SCAN, and a calculation can end in one that is up to 0.1 eV per atom above the lowest, with another gap and another ranking of the magnetic orders.", "The moments on protactinium are the spins alone, without the orbital moment, which opposes the spin and is usually as large or larger. The real moments on protactinium, and their order, may be quite different, or they may vanish.", "Without a U, r²SCAN can turn an insulating sulfide or selenide with moments into a metal, as r²SCAN did GaV₄S₈ in our tests, though most such metals had no gap in HSE06 either.", "r²SCAN can give a metal moments that are too large, or that the real one lacks, and can choose the wrong order.", "r²SCAN puts the magnetic metals Cr, Fe and Co too low in energy beside many of their compounds, so this crystal's energy above the hull may be too high."], "caution": "Some of these results are doubtful; see the notes after them.", "values": {"magnetic_order": "ferromagnetic", "kind_of_order_is_decided_in_this_method": false, "net_moment_μB_per_formula_unit": 8.0, "magnetisation_T": 0.38, "site_moments_μB": {"Cr": 3.47, "Pa": 0.68, "Se1": -0.08, "Se2": -0.08}, "spin_polarisation_at_fermi_level_percent": 100, "whole_band_gap_of_the_insulating_spin_eV": 2.49, "with_spin_orbit": {"sizes_of_spin_moments_μB": {"Cr": 3.48, "Pa": 0.58}, "net_spin_moment_μB_per_formula_unit": 7.94}, "without_it_on_the_same_k_points": {"sizes_of_spin_moments_μB": {"Cr": 3.47, "Pa": 0.68}, "net_spin_moment_μB_per_formula_unit": 8.0}, "list_of_orders": [{"order": "parallel spins", "energy_meV_per_magnetic_atom": 0}, {"order": "spins opposed in none of the Cr–Cr pairs at 3.84 Å, half of the Pa–Pa pairs at 6.80 Å and half of the Cr–Cr pairs at 6.80 Å", "energy_meV_per_magnetic_atom": 2.8}, {"order": "spins opposed in none of the Cr–Cr pairs at 3.84 Å, all of the Pa–Pa pairs at 6.80 Å and all of the Cr–Cr pairs at 6.80 Å", "energy_meV_per_magnetic_atom": 5.7}, {"order": "spins opposed in all of the Cr–Cr pairs at 3.84 Å and half at 6.80 Å (no moment on Pa)", "energy_meV_per_magnetic_atom": 111}]}, "structure": {"cell": {"a": 6.653, "b": 11.529, "c": 6.798, "beta": 108.93}, "sites": [["Li", "2a", 0, 0, 0], ["Li", "4g", 0, 0.3336, 0], ["Cr", "4h", 0, 0.1668, 0.5], ["Pa", "2d", 0, 0.5, 0.5], ["Se", "4i", 0.2305, 0, 0.7411], ["Se", "8j", 0.2449, 0.1748, 0.2599]], "relaxed_in": "r²SCAN", "starting_structure": "a calculated one from the Alexandria database"}, "ground_state": {"method": "r²SCAN", "program": "dft", "energy_above_hull_meV_per_atom": 18}, "notes_on_the_results": {"notes": ["By their coarse meshes of k-points, the list's energies can be several meV off.", "The magnetic order is undecided, since the lowest states are too close to rank with confidence. One of them has opposed spins and no net moment, and the values are for another.", "This is the lowest state found from 20 collinear starts. The list's distances and energies, per Cr or Pa atom, are from rougher runs with fewer k-points, on the structure relaxed from parallel spins. With the full k-points, and relaxed only where that promised a gain, the best other state of short period (spins opposed in none of the Cr–Cr pairs at 3.84 Å, all of Pa–Pa at 6.80 Å and all of Cr–Cr at 6.80 Å) lies 6.2 meV per Cr or Pa atom higher. An order that turns over less often, as with two layers up and two down, or unevenly, as with one spin in four, lies closer to parallel spins, at +2.9 meV per Cr or Pa atom with the full k-points, but isn't counted as the best other state. The list leaves out further states, from +33 up.", "It is a half-metal, with its gap in the minority spin. r²SCAN puts the filled 5f levels of protactinium too high and the empty ones too low, which can close a gap, and then makes its magnetic order and spin polarisation unreliable."]}}